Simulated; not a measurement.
{"formula": "ZrNbS4", "space_group": "P2/m", "property": "relaxed structure and formation energy", "method": {"name": "r²SCAN+rVV10", "program": "dft", "known_error": "On layered crystals in our tests, it missed measured formation enthalpies by 0.08 eV per atom and volumes by 1.9% on average. Its competing phases and elements may have used any of our builds. Put on one zero, their energies agreed within 0.13 meV per atom in nine of ten, but about one magnetic run in fifty ended in another state."}, "notes": ["A learned potential took the relaxation's first steps, and DFT finished it. No distortion of lower symmetry was looked for, except any that an order of spins or orbitals brings, so the crystal may be unstable against one.", "The hull is built from a list of measured and predicted phases of these elements, in the same method. Most of those were relaxed by a learned potential and then loosely by DFT, which in a few left the potential's cell as it was.", "In our tests the cohesive energies of 22 transition metals missed by 0.4 eV per atom on average, and a compound carries its elements' errors in proportion.", "The states at the Fermi level are averaged over about 0.1 eV.", "A label such as S1 counts that element's sites, in the structure's order.", "The formation energy is relative to ω-Zr (lower in r²SCAN+rVV10 than its usual form), bcc Nb and orthorhombic S₈."], "structure": {"cell": {"a": 6.12, "b": 3.504, "c": 6.332, "beta": 108.05}, "sites": [["Zr", "1a", 0, 0, 0], ["Nb", "1e", 0.5, 0.5, 0], ["S", "2m", 0.2614, 0, 0.7536], ["S", "2n", 0.2573, 0.5, 0.2494]], "relaxed_in": "r²SCAN+rVV10", "before_relaxation": {"source": "a calculated one from the Alexandria database", "space_group": "P2/m", "cell": {"a": 6.124, "b": 3.519, "c": 6.977, "beta": 106.11}, "sites": [["Zr", "1a", 0, 0, 0], ["Nb", "1e", 0.5, 0.5, 0], ["S", "2m", 0.2709, 0, 0.7755], ["S", "2n", 0.2479, 0.5, 0.2272]]}}, "values": {"formation_energy_eV_per_atom": -1.44, "energy_above_hull_meV_per_atom": 72, "cohesive_energy_eV_per_atom": 5.62, "band_gap_eV": 0.0, "states_at_fermi_level_per_eV_per_atom": 0.39, "unenhanced_sommerfeld_coefficient_mJ_per_K2_per_mol_of_atoms": 0.92, "density_g_per_cm3": 4.02, "volume_Å3_per_atom": 21.51, "magnetic_order": "none", "dimensions_of_bonding": 2, "is_polar": false, "nearest_neighbours_Å": {"Nb–S": 2.48, "Zr–S": 2.55}, "neighbours": {"Zr": "6 S (4 at 2.55 and 2 at 2.56 Å) [ZrS₆ octahedron, angles 87 to 93°]", "Nb": "6 S (2 at 2.48 and 4 at 2.49 Å) [NbS₆ octahedron]", "S1": "2 Nb at 2.49 Å and 1 Zr at 2.56 Å", "S2": "1 Nb at 2.48 Å and 2 Zr at 2.55 Å"}, "shortest_distances_of_other_pairs_Å": {"Zr–Zr": 3.5, "Nb–Nb": 3.5, "Zr–Nb": 3.53}, "lowest_mixture_of_other_formulas": [{"formula": "Nb25S48", "space_group": "Cm", "share_of_atoms": 0.487, "formation_energy_eV_per_atom": -1.252, "structure_is_from": "the Materials Project"}, {"formula": "ZrS2", "space_group": "P-3m1", "share_of_atoms": 0.46, "formation_energy_eV_per_atom": -1.796, "structure_is_from": "the Materials Project"}, {"formula": "ZrS3", "space_group": "P2_1/m", "share_of_atoms": 0.053, "formation_energy_eV_per_atom": -1.439, "structure_is_from": "the Materials Project"}], "energy_above_that_mixture_meV_per_atom": 72}, "notes_on_the_results": {"notes": ["Through its 6 S, Zr shares edges with 2 Zr and 4 Nb. Through its 6 S, Nb shares edges with 4 Zr and 2 Nb.", "The strongest bonds, judged by their lengths, form layers, and the shortest contact between those is S–S at 3.61 Å.", "Another structure of this formula, one built by analogy in space group C2/m, lies 7 meV per atom below the crystal. That structure has a formation energy of −1.447 eV per atom and 21.0 Å³ per atom, and is listed with 6 atoms in its primitive cell. On its own mesh of k-points, that structure's gap is zero in r²SCAN+rVV10.", "No lower state came from starting with parallel or opposed spins. The first, coarse run had moments, which died in the relaxation."]}, "run_times": {"relaxation_and_ground_state": ["The learned potential PET-MAD, first guess at the structure, which DFT may not use (6 atoms): 10 s on 4 vCPUs (Intel Xeon).", "r²SCAN+rVV10 single point, 9 runs (6 atoms): from 8 s to 23 s (both of those: 240 k-points, spin-polarised, light settings) on 4 vCPUs, summing to 1.8 min.", "r²SCAN+rVV10 single point, 4 runs (12 atoms, spin-polarised, light settings): from 7 s (5×5×5 k-mesh) to 11 s (120 k-points) on 16 vCPUs, summing to 35 s.", "r²SCAN+rVV10 relaxation, 3 runs (6 atoms): from 13 s (686 k-points, 5 steps) to 16 s (280 k-points, spin-polarised, 7 steps) on 16 vCPUs (AMD EPYC), summing to 44 s.", "r²SCAN+rVV10 single point with band energies (6 atoms, 336 k-points, bands at 476 k-points): 8 s on 16 vCPUs (Intel Xeon).", "Together these used 31 vCPU-minutes."]}}